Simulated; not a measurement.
{"material": "amorphous Si₉₂Al₈ oxide", "nominal_atomic_percent": {"Al": 2.7, "O": 66.22, "Si": 31.08}, "how_its_cells_were_made": "The learned potential PET-MAD-S 1.6 cooled 6 melts of about 100 atoms (starting temperature 4400 to 4500 K) at 96 to 99 K/ps, with its pressure corrected to DFT's, to 45% of their starting temperature, and then to 300 K in a few ps. VASP, in r²SCAN+rVV10 without spin, then relaxed each glass's atoms and volume at 0 K. Springs kept the hot anions from pairing. So fast a quench leaves more disorder than a real glass has, and the composition may really crystallise or unmix.", "cell": "Number 3 of 6. One cell's values scatter about the glass's.", "atoms_in_the_cell": {"Al": 2, "O": 67, "Si": 32}, "structure": {"method": "A learned potential's quench, last relaxed in r²SCAN+rVV10 by our DFT code.", "cubic_cell_side_angstrom": 11.67, "positions_angstrom": {"Al": [[9.02, 9.43, 1.9], [9.51, 5.77, 4.43]], "O": [[0.63, 0.86, 8.56], [9.64, 4.58, 10.35], [9.17, 4.02, 7.69], [11.07, 6.79, 4.46], [8.17, 8.43, 0.76], [0.87, 7.3, 6.32], [7.52, 3.52, 0.97], [1.91, 9.16, 8.03], [7.56, 1.42, 3.45], [6.56, 5.5, 2.37], [4.01, 1.34, 5.73], [2.13, 6.42, 11.25], [0.41, 9.45, 4.35], [5.4, 9.79, 0.19], [1.98, 5.89, 2.05], [6.3, 7.3, 9.42], [7.7, 8.32, 7.33], [3.48, 8.77, 10.2], [10.63, 2.11, 6.5], [6.11, 3.5, 3.91], [3.5, 7.46, 6.59], [9.97, 8.77, 5.8], [1.57, 0.11, 5.17], [11.62, 3.25, 8.51], [1.02, 10.43, 0.9], [4.21, 5.7, 9.72], [3.2, 7.37, 3.93], [8.95, 4.75, 3.16], [4.96, 7.23, 0.04], [2.8, 9.54, 5.37], [2.21, 10.99, 9.95], [3.15, 8.92, 1.13], [8.36, 6.83, 5.18], [2.04, 6.79, 8.66], [2.84, 0.07, 7.53], [11.09, 5.73, 8.59], [5.19, 0.26, 10.51], [1.09, 4.88, 6.84], [5.22, 8.75, 4.97], [7.63, 9.51, 5.08], [8.52, 3.18, 5.24], [8.48, 8.76, 9.78], [2.42, 10.61, 3.06], [3.19, 1.71, 9.56], [10.29, 9.52, 0.23], [8.3, 10.91, 2.25], [10.12, 7.15, 10.9], [5.01, 3.71, 1.33], [1.58, 5.35, 4.5], [6.36, 5.13, 11.04], [9.93, 8.65, 3.11], [0.48, 7.83, 1.11], [3.55, 11.52, 0.9], [6.55, 1.79, 5.89], [6.12, 0.45, 1.35], [8.86, 5.76, 0.88], [6.01, 10.97, 3.68], [8.53, 6.3, 8.68], [1.83, 4.51, 9.48], [0.76, 8.91, 10.4], [5.57, 2.75, 10.56], [11.52, 5.35, 0.49], [5.37, 1.39, 8.15], [4.04, 4.98, 3.42], [10.56, 4.76, 5.56], [5.71, 11.03, 6.32], [1.6, 2.2, 6.6]], "Si": [[1.1, 6.36, 0.81], [0.25, 9.17, 0.24], [4.83, 1.58, 9.67], [2.62, 5.86, 9.83], [7.99, 4.85, 1.88], [0.66, 4.69, 8.37], [7.03, 0.1, 2.67], [5.09, 11.38, 0.35], [2.2, 0.56, 8.94], [0.25, 2.05, 7.51], [5.38, 0.94, 6.57], [9.17, 8.42, 11.2], [5.4, 4.42, 2.78], [2.1, 9.42, 9.61], [6.11, 3.7, 0.11], [2.54, 10.4, 1.49], [0.49, 5.82, 5.61], [1.74, 10.33, 4.47], [4.26, 8.67, 11.64], [7.74, 7.68, 8.79], [9.6, 5.12, 8.81], [3.73, 8.24, 5.18], [2.7, 5.89, 3.48], [2.52, 0.93, 6.19], [2.07, 7.7, 7.34], [5.5, 6.35, 10.46], [10.06, 5.64, 11.52], [8.39, 8.3, 5.85], [9.72, 3.45, 6.28], [6.13, 10.09, 5.04], [7.19, 2.49, 4.59], [10.8, 8.47, 4.44]]}}, "density": {"method": "The volume that VASP's r²SCAN+rVV10 gave after the learned potential's quench.", "known_error": "It was 4% from the measured density (root mean square) in 45 oxide glasses and dense films.", "caution": "Some of these results are doubtful; see the notes after them.", "g_per_cm3": 2.12, "notes_on_the_results": {"caution": ["In this cell, 12% of the volume lies over 2.2 Å from any atom, where another cell of this glass has 4%. Such holes can put the density, the conductivity and the dielectric constants far under a dense film's."]}}, "thermal_conductivity": {"method": "Calculated by the harmonic theory of Allen and Feldman, in r²SCAN+rVV10 without spin, by our plane-wave PAW DFT code. That relaxed the cell's atoms again at its volume, to 0.003 eV/Å, and found its force constants by perturbation theory, at 500 eV and Γ. They were interpolated to 4×4×4 wavevectors, with the long-ranged forces of the Born charges. A mode's diffusivity sums its couplings to the others by the heat flux, and we gave that sum's delta function a Gaussian's standard deviation of 1.5 meV, which is four spacings of the lower half of the modes. The modes have Bose–Einstein statistics, and the structure is frozen at every temperature. Anharmonicity, the long free paths of sound waves, any electrons' heat and a film's interfaces are left out.", "known_error": "It usually reads low, and it failed its check on films. For about 55 bulk oxide glasses at room temperature, it gave a median 0.8 of the measured value, and 0.65 to 1.1 for eight in ten. About a quarter of those were measured as diffusivities, which we multiplied by our own heat capacities. For 19 oxide and nitride films the median was 0.8 too, but that range was 0.5 to 1.6, and it predicted the changes between one laboratory's films no better than assuming none. In–Zn and In–Ga–Zn oxides read 0.45 to 0.75, and no oxide of Hf or Zr could be checked. Other temperatures are nearly unchecked, and the cold values can be much lower still, as Si₃N₄'s was at 100 K.", "at_300_k_w_per_m_k": 0.857, "along_x_y_and_z_at_300_k_w_per_m_k": [0.865, 0.676, 1.03], "by_temperature_w_per_m_k": {"100 K": 0.409, "150 K": 0.58, "200 K": 0.701, "250 K": 0.79, "300 K": 0.857, "400 K": 0.949, "500 K": 1.01, "600 K": 1.04}}, "dielectric_response": {"method": "Perturbation theory in r²SCAN+rVV10 by our DFT code, on a shifted 2×2×2 mesh, with the ions' part from the harmonic modes at Γ. One soft mode can dominate that part in a cell.", "known_error": "These weren't themselves checked against measurements. In 356 oxide cells both constants were a median 2% above those of a method in VASP, whose static constant erred by about 25% against measured oxides. That one was 1.6 to 1.8 times too high for five of nine films with much La or Zr, and only 0.4 to 0.6 of the four highest measured constants, those of Nb₂O₅, SrTa₂O₆, LaLuO₃ and a bismuth borate.", "electronic_dielectric_constant": 2.08, "static_dielectric_constant": 3.79, "mean_born_charges_e": {"Al": 2.59, "O": -1.59, "Si": 3.16}}, "run_times": ["r²SCAN+rVV10 relaxation, perturbation theory with a field and Allen–Feldman sums in our DFT code (101 atoms): 744 s on 16 vCPUs (AMD EPYC)."]}